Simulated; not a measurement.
{"material": "amorphous SiO₂/largely crystalline HfO₂ with an oxide layer of 75% In and 25% Sr", "family": "dipole layers between amorphous silica and largely crystalline hafnia", "design": {"dopant": "In", "codopant": "Sr", "share": 25}, "added_cations_1e14_per_cm2": {"In": 5.44, "Sr": 1.81}, "method": "Learned potentials made this structure. NEP89 quenched the two films, and PET-MAD relaxed them, and then, with every mass set to 25 u, melted the middle of the stack at 5000 K, held it at 3200 K for 4.5 ps, cooled it to 1400 K in 9 ps and then to 100 K, and relaxed it. r²SCAN at 500 eV (PAW, Γ point, dipole correction) then relaxed it for up to 12 steps, towards 0.12 eV/Å. Atoms tagged 0 stayed where the potentials put them, and those tagged 2 moved as one body. The undoped stacks' and crystalline oxides' values were calculated beforehand in the DFT code, with the same PAW files. A threshold shift is the vacuum step of a blank, which is the same stack with a layer of HfO₂, less this stack's.", "check_against_measurements": "This method missed its check: for six elements, differences between mean shifts were 0.32 V off, where 0.25 was allowed and predicting no change gives 0.44. That supports a large change's direction, and not its size. The other quantities are unchecked. No measured shift was compared for In. Measured with Sr alone, in other stacks: the most negative of five caps of unknown dose (Kirsch et al., Applied Physics Letters, 2008), whose shifts were 0.25 to 0.6 V in size (Sivasubramani et al., VLSI Symposium 2007).", "limits": "There is no silicon channel, gate metal or fixed charge, and the layer was put at the interface by hand. The potentials have no explicit long-range electrostatics. PET-MAD's energies favour large dipoles more than r²SCAN's do, so it probably exaggerates differences between layers. The slab's free faces can set its gap. The melt's height is fixed by an assumed volume for each oxide, which the added thickness mostly repeats.", "note": "This is one small glass. Its step scatters from glass to glass by 0.6 to 1.2 V, depending on the layer, so only the mean of many is a prediction. A state's shares are as the DFT code divides it among the atoms, and another division would give other shares.", "zero_of_the_shifts": "The blank only adds HfO₂ to HfO₂, which should shift nothing, yet its vacuum step lies 0.26 ± 0.05 V from that of the stack with no layer, for an unknown cause. So the zero of these shifts is unsure by about that much, and those from the blank were mostly more negative than the measured ones.", "threshold_shift_of_all_cells_V": {"mean": -0.549, "standard_error": 0.076, "cells": 127, "mean_from_the_stack_with_no_layer": -0.278}, "r2SCAN": {"vacuum_step_hafnia_less_silica_eV": 0.001, "slab_gap_eV": 3.199, "highest_filled_state_shares": {"Si": 0.0, "O": 0.96, "Hf": 0.04, "In": 0.01, "Sr": 0.0}, "lowest_empty_state_shares": {"Si": 0.04, "O": 0.52, "Hf": 0.06, "In": 0.38, "Sr": 0.0}, "threshold_shift_V": -0.397, "largest_force_left_eV_per_angstrom": 0.117, "dopants": {"In": {"effective_coordination_number": 4.83, "oxygen_bond_angstrom": 2.14, "share_of_its_oxygens_on_Si": 0.23, "share_of_its_oxygens_on_Hf": 0.77}, "Sr": {"effective_coordination_number": 6.27, "oxygen_bond_angstrom": 2.578, "share_of_its_oxygens_on_Si": 0.71, "share_of_its_oxygens_on_Hf": 0.43}}, "Si_O_Si_bridges": 43, "oxygens_on_one_Si": 11, "O_O_bonds": 0}, "structure_from_the_learned_potentials": {"cell_angstrom": [10.5, 10.5, 30.0], "elements": "Si O O Si Si Si Si O O Si Si O Si O O O O O O Si O O Si O O O O Si O Si O Si O O O O O O Si O O O Si O Si O Si Si O Si O Si Si O O Si O O O O O O O Si O Si O O O O O O O O O O Hf O O O O O O Hf Hf O Hf Hf Hf Hf O Hf O O Hf Hf Hf O O O O O O Hf Hf O O O O O O O Hf O O Hf O O O O O Hf O Hf O O O O O O O Hf O Hf O Hf Hf O O O Hf O Hf Hf In In Sr In O O O O In In O O O O In O O Sr O", "tags": "1110011111001010100011011001101010001010101110000111001010011011011101011112112112111111121112112111212211211121221112212111221212211211211122111111111111111111111", "positions_angstrom": [[9.277, 3.884, 11.832], [4.371, 4.732, 10.558], [8.079, 5.673, 15.054], [3.596, 3.694, 6.658], [5.059, 10.08, 8.478], [7.449, 5.5, 13.567], [1.609, 4.721, 15.355], [10.226, 9.894, 12.193], [7.805, 0.526, 11.772], [3.205, 7.655, 13.216], [6.963, 6.134, 8.245], [6.933, 4.547, 8.536], [9.01, 10.162, 11.142], [4.485, 0.013, 5.268], [5.924, 5.118, 13.693], [4.47, 0.942, 7.782], [10.28, 5.109, 11.508], [0.477, 1.61, 7.925], [4.698, 9.013, 7.33], [1.615, 8.083, 7.117], [1.997, 4.079, 11.537], [0.79, 6.043, 15.694], [4.222, 6.594, 6.611], [10.397, 5.894, 9.326], [8.311, 3.678, 10.59], [10.227, 4.294, 7.267], [6.672, 10.283, 8.644], [4.576, 9.426, 11.422], [3.561, 2.138, 10.456], [5.058, 1.201, 6.265], [10.242, 2.612, 12.113], [3.952, 9.093, 5.866], [9.816, 0.016, 9.74], [4.401, 7.62, 5.33], [2.312, 8.982, 5.908], [0.42, 6.954, 7.044], [1.196, 3.62, 16.51], [8.428, 6.353, 7.543], [4.414, 3.327, 9.722], [5.656, 6.439, 7.353], [1.646, 7.731, 13.662], [4.059, 3.789, 8.206], [3.708, 1.834, 12.055], [3.258, 8.618, 11.855], [7.303, 3.281, 9.432], [4.502, 2.638, 5.814], [7.608, 0.792, 7.746], [0.862, 3.185, 7.742], [8.03, 2.126, 8.617], [7.186, 7.628, 11.131], [3.522, 6.13, 12.675], [0.957, 4.927, 10.28], [9.959, 5.845, 7.784], [2.048, 3.235, 6.642], [8.482, 8.586, 10.875], [10.395, 0.1, 8.179], [6.867, 6.913, 9.702], [1.39, 3.783, 9.169], [3.802, 5.15, 6.01], [4.364, 9.75, 9.861], [2.225, 1.65, 12.706], [8.996, 0.065, 7.316], [1.124, 4.116, 13.906], [3.116, 5.27, 11.424], [0.916, 9.347, 7.918], [1.026, 2.692, 13.127], [5.887, 2.703, 9.926], [5.943, 8.576, 11.628], [6.688, 1.162, 6.43], [2.081, 6.174, 10.471], [2.917, 7.122, 7.526], [7.638, 6.627, 12.357], [9.176, 0.01, 17.404], [1.731, 3.332, 19.942], [6.418, 10.318, 18.017], [6.772, 0.282, 24.732], [7.393, 5.914, 16.928], [7.234, 2.418, 17.4], [8.702, 6.059, 23.092], [1.452, 10.049, 15.328], [2.815, 7.9, 16.629], [9.966, 4.018, 22.351], [5.667, 4.687, 16.532], [0.238, 10.375, 18.626], [1.012, 8.024, 15.653], [6.587, 8.504, 20.66], [2.913, 1.409, 19.285], [5.129, 7.036, 20.221], [0.224, 2.376, 21.33], [5.3, 5.859, 23.602], [9.177, 7.563, 20.961], [5.588, 2.28, 21.77], [5.951, 10.131, 15.499], [3.612, 9.45, 23.56], [7.095, 10.38, 19.892], [10.336, 5.917, 21.847], [7.638, 7.637, 22.386], [4.24, 2.834, 20.383], [6.834, 1.972, 20.054], [3.869, 0.347, 20.721], [6.684, 4.86, 24.576], [6.7, 5.063, 18.96], [0.404, 7.56, 22.856], [5.532, 9.901, 23.542], [2.525, 8.049, 18.646], [9.08, 10.166, 20.042], [7.446, 2.725, 22.642], [6.183, 6.19, 21.816], [0.529, 8.573, 17.634], [1.208, 0.755, 20.498], [2.024, 2.522, 22.477], [1.232, 1.493, 17.903], [2.776, 0.594, 22.305], [6.098, 7.929, 23.712], [3.21, 4.79, 15.281], [10.022, 7.24, 19.036], [3.496, 7.765, 21.066], [6.417, 0.314, 21.925], [4.658, 4.146, 22.579], [8.5, 7.475, 17.798], [3.546, 6.59, 24.104], [3.005, 4.18, 21.389], [9.887, 5.389, 19.926], [7.999, 9.32, 16.331], [8.581, 9.316, 23.003], [9.925, 0.85, 22.447], [4.33, 8.175, 14.171], [8.937, 2.446, 24.682], [8.951, 4.516, 17.5], [1.873, 5.685, 22.07], [4.492, 1.336, 23.128], [7.922, 3.379, 18.952], [1.327, 6.313, 18.591], [8.214, 0.975, 23.563], [4.587, 7.728, 18.45], [10.246, 9.354, 21.738], [8.338, 4.102, 23.777], [2.635, 10.037, 18.495], [9.663, 2.662, 19.623], [3.936, 5.351, 19.862], [2.496, 7.718, 22.86], [1.491, 9.649, 22.608], [5.695, 1.342, 16.651], [4.832, 3.789, 14.684], [4.748, 8.363, 16.156], [0.525, 4.252, 18.418], [0.338, 7.636, 11.522], [10.236, 10.365, 14.166], [4.312, 2.167, 17.971], [0.41, 1.853, 14.452], [8.372, 4.18, 13.126], [6.4, 2.31, 14.865], [6.641, 0.64, 13.559], [1.997, 1.487, 15.957], [3.957, 1.921, 15.488], [8.312, 0.325, 14.798], [0.783, 8.63, 20.014], [6.64, 7.668, 16.234], [4.82, 4.172, 18.406], [9.545, 8.543, 15.229], [4.48, 2.955, 12.85], [8.824, 2.956, 15.495], [4.666, 0.396, 12.239]]}, "structure_after_r2SCAN": {"cell_angstrom": [10.5, 10.5, 30.0], "elements": "Si O O Si Si Si Si O O Si Si O Si O O O O O O Si O O Si O O O O Si O Si O Si O O O O O O Si O O O Si O Si O Si Si O Si O Si Si O O Si O O O O O O O Si O Si O O O O O O O O O O Hf O O O O O O Hf Hf O Hf Hf Hf Hf O Hf O O Hf Hf Hf O O O O O O Hf Hf O O O O O O O Hf O O Hf O O O O O Hf O Hf O O O O O O O Hf O Hf O Hf Hf O O O Hf O Hf Hf In In Sr In O O O O In In O O O O In O O Sr O", "tags": "1110011111001010100011011001101010001010101110000111001010011011011101011112112112111111121112112111212211211121221112212111221212211211211122111111111111111111111", "positions_angstrom": [[9.339, 3.844, 11.803], [4.398, 4.748, 10.517], [8.248, 5.647, 15.01], [3.596, 3.694, 6.658], [5.059, 10.08, 8.478], [7.564, 5.505, 13.544], [1.767, 4.705, 15.326], [10.312, 9.868, 12.209], [7.909, 0.527, 11.782], [3.365, 7.623, 13.2], [6.963, 6.134, 8.245], [6.933, 4.547, 8.536], [9.108, 10.152, 11.152], [4.485, 0.013, 5.268], [6.037, 5.158, 13.681], [4.47, 0.942, 7.782], [10.319, 5.082, 11.499], [0.477, 1.61, 7.925], [4.698, 9.013, 7.33], [1.615, 8.083, 7.117], [2.041, 4.085, 11.519], [0.941, 6.014, 15.695], [4.222, 6.594, 6.611], [10.405, 5.895, 9.323], [8.372, 3.658, 10.562], [10.227, 4.294, 7.267], [6.672, 10.283, 8.644], [4.668, 9.442, 11.415], [3.603, 2.14, 10.458], [5.058, 1.201, 6.265], [10.321, 2.593, 12.108], [3.952, 9.093, 5.866], [9.862, 0.042, 9.746], [4.401, 7.62, 5.33], [2.312, 8.982, 5.908], [0.42, 6.954, 7.044], [1.425, 3.572, 16.47], [8.428, 6.353, 7.543], [4.437, 3.33, 9.714], [5.656, 6.439, 7.353], [1.82, 7.712, 13.679], [4.059, 3.789, 8.206], [3.821, 1.838, 12.049], [3.381, 8.61, 11.873], [7.319, 3.286, 9.431], [4.502, 2.638, 5.814], [7.608, 0.792, 7.746], [0.862, 3.185, 7.742], [8.03, 2.126, 8.617], [7.273, 7.64, 11.113], [3.622, 6.112, 12.64], [0.983, 4.941, 10.262], [9.959, 5.845, 7.784], [2.048, 3.235, 6.642], [8.574, 8.585, 10.855], [10.395, 0.1, 8.179], [6.905, 6.913, 9.703], [1.39, 3.783, 9.169], [3.802, 5.15, 6.01], [4.383, 9.742, 9.864], [2.341, 1.66, 12.706], [8.996, 0.065, 7.316], [1.214, 4.111, 13.897], [3.149, 5.269, 11.384], [0.916, 9.347, 7.918], [1.13, 2.691, 13.101], [5.918, 2.711, 9.937], [6.05, 8.608, 11.602], [6.688, 1.162, 6.43], [2.094, 6.192, 10.475], [2.917, 7.122, 7.526], [7.762, 6.649, 12.344], [9.58, -0.08, 17.336], [2.086, 3.248, 19.913], [6.878, 10.265, 17.928], [7.121, 0.196, 24.692], [7.64, 5.88, 16.92], [7.555, 2.377, 17.336], [9.051, 5.972, 23.051], [1.656, 10.035, 15.335], [3.061, 7.819, 16.603], [10.315, 3.932, 22.31], [5.878, 4.632, 16.523], [0.594, 10.293, 18.594], [1.231, 7.996, 15.662], [6.941, 8.434, 20.596], [3.241, 1.315, 19.238], [5.475, 6.979, 20.171], [0.565, 2.288, 21.301], [5.648, 5.772, 23.561], [9.514, 7.468, 20.931], [5.929, 2.191, 21.719], [6.086, 10.102, 15.461], [3.961, 9.363, 23.519], [7.466, 10.306, 19.858], [10.683, 5.829, 21.813], [7.987, 7.55, 22.345], [4.622, 2.815, 20.3], [7.202, 1.889, 20.006], [4.264, 0.339, 20.687], [7.033, 4.773, 24.535], [7.006, 4.993, 18.93], [0.753, 7.473, 22.815], [5.881, 9.814, 23.501], [2.822, 7.92, 18.636], [9.432, 10.083, 20.007], [7.795, 2.638, 22.602], [6.512, 6.12, 21.762], [0.814, 8.452, 17.646], [1.564, 0.671, 20.484], [2.373, 2.435, 22.436], [1.574, 1.445, 17.898], [3.125, 0.507, 22.264], [6.446, 7.842, 23.671], [3.36, 4.809, 15.195], [10.31, 7.148, 19.009], [3.858, 7.707, 21.037], [6.766, 0.228, 21.884], [5.007, 4.059, 22.538], [8.761, 7.411, 17.801], [3.894, 6.503, 24.063], [3.349, 4.098, 21.373], [10.179, 5.288, 19.893], [8.236, 9.305, 16.368], [8.93, 9.229, 22.963], [10.274, 0.764, 22.406], [4.534, 8.089, 14.136], [9.286, 2.359, 24.641], [9.22, 4.494, 17.445], [2.222, 5.598, 22.029], [4.841, 1.249, 23.088], [8.255, 3.321, 18.896], [1.628, 6.2, 18.568], [8.563, 0.888, 23.522], [4.891, 7.665, 18.4], [10.603, 9.259, 21.715], [8.687, 4.015, 23.736], [2.901, 9.931, 18.496], [10.008, 2.597, 19.564], [4.242, 5.321, 19.847], [2.844, 7.631, 22.819], [1.84, 9.562, 22.567], [5.996, 1.318, 16.591], [4.991, 3.788, 14.678], [4.984, 8.297, 16.108], [0.836, 4.154, 18.41], [0.324, 7.547, 11.717], [10.408, 10.34, 14.2], [4.66, 2.021, 17.949], [0.55, 1.834, 14.434], [8.426, 4.157, 13.083], [6.602, 2.32, 14.812], [6.807, 0.615, 13.567], [2.21, 1.482, 15.9], [4.174, 1.965, 15.48], [8.464, 0.284, 14.837], [1.116, 8.512, 19.994], [6.896, 7.639, 16.22], [5.12, 4.067, 18.436], [9.772, 8.505, 15.211], [4.604, 2.966, 12.834], [9.023, 3.015, 15.409], [4.76, 0.406, 12.218]]}, "run_times": ["melt and quench of 2 cells with the learned potential PET-MAD, 64 runs (163 atoms): 2,027 to 4,912 s each on 4 vCPUs (AMD EPYC, Intel Xeon).", "r²SCAN relaxation, 127 runs (163 atoms): 136 to 1,043 s each on 16 vCPUs (AMD EPYC, Intel Xeon).", "HSE06 single point, 4 runs (163 atoms): 420 to 833 s each on 16 vCPUs (AMD EPYC, Intel Xeon)."]}